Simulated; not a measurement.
{"formula": "Ga(NH3)F3", "space_group": "Aem2", "property": "surface energy and band edges", "of": {"face": "(1 0 2)", "terminations": ["F, with Ga at 1.22 Å, F at 1.47 Å and H at 2.05 Å beneath it as cut", "H, with NH2 at 0.83 Å, 2 F at 1.76 Å and 2 H at 2.39 Å beneath it as cut"]}, "method": {"name": "r²SCAN+rVV10 on a slab", "program": "dft"}, "notes": ["The cut isn't flat, but goes round some atoms.", "The cut breaks 5.1 Ga–F (1.94 Å) bonds per nm², besides 15.3 H···F (1.86 to 1.98 Å) hydrogen bonds, for the two new faces together.", "The slab's two sides differ, so its energy and stress are their means, and any pair of numbers is in the order of the terminations.", "The slab is bare and stoichiometric. A learned potential (PET-OMat) chose its cut.", "The remaining notes are on the crystal's structure and ground state.", "The gap in r²SCAN+rVV10 is typically 20 to 30% too narrow, by our tests."], "caution": "Some of these results are doubtful; see the notes after them.", "values": {"mean_surface_energy_J_per_m2": null, "ionisation_energy_eV": null, "electron_affinity_eV": null}, "structure": {"cell": {"a": 5.416, "b": 5.428, "c": 9.566}, "sites": [["Ga", "4c", 0.2514, 0.25, 0], ["N", "4c", 0.2022, 0.25, 0.2038], ["H", "4c", 0.0198, 0.25, 0.2319], ["H", "8d", 0.2813, 0.0981, 0.2481], ["F", "4a", 0, 0, 0.4765], ["F", "4b", 0.5, 0, 0.0175], ["F", "4c", 0.2951, 0.25, 0.8087]], "relaxed_in": "r²SCAN+rVV10", "starting_structure": "a measured one from the Crystallography Open Database", "slab": {"atoms": 80, "thickness_A": 17.9, "surface_cell": {"a": 5.43, "b": 7.72, "gamma": 69.4}}}, "ground_state": {"method": "r²SCAN+rVV10", "program": "dft", "energy_above_hull_meV_per_atom": 0, "magnetic_order": "none"}, "notes_on_the_results": {"notes": ["As cut, the slab has an electric field inside, from a polar cut or from charge that passes between its sides, and it wasn't relaxed. Another termination of this face needn't have one. Such a field tilts a slab's levels, and makes its energy depend on its thickness. So its figures are unreliable, and none is given as a value."], "on_the_method": {"known_error": "None applies, since it gives no value."}}, "run_times": {"this_property": ["The learned potential PET-OMat, first guess at the structure, which DFT may not use (16 atoms): 8 s on 4 vCPUs (AMD EPYC).", "The learned potential PET-OMat, screening and relaxations of candidate slabs, 5 runs (at most 128 atoms): from 2.2 min (1 face) to 12 min (12 faces) on 16 vCPUs (AMD EPYC), summing to 26 min.", "r²SCAN+rVV10 relaxation in a fixed cell, 10 runs (9 k-points, cell with vacuum): from 11 s (32 atoms, 8 steps) to 2.2 min (128 atoms, 9 steps) on 16 vCPUs, summing to 10 min.", "r²SCAN+rVV10 single point, 24 runs: from 8 s (48 atoms, 16 k-points, cell with vacuum) to 3.3 min (80 atoms, 80 k-points, cell with vacuum) on 16 vCPUs, summing to 19 min.", "r²SCAN+rVV10 single point, 8 runs: from 11 s (16 atoms, 80 k-points) to 32 s (32 atoms, 42 k-points) on 4 vCPUs (Intel Xeon), summing to 2.7 min.", "r²SCAN+rVV10 single point with band energies, 5 runs (cell with vacuum): from 25 s (48 atoms, 16 k-points, bands at 38 k-points) to 1.9 min (128 atoms, 9 k-points, bands at 20 k-points) on 16 vCPUs, summing to 5.7 min.", "r²SCAN+rVV10 single point with band energies, 2 runs (16 atoms, bands at 1 k-point): 11 s (36 k-points) and 13 s (64 k-points) on 4 vCPUs (Intel Xeon).", "HSE06 single point with band energies (16 atoms, 36 k-points, bands at 3 k-points): 16 s on 16 vCPUs (Intel Xeon).", "HSE06 single point, 4 runs (cell with vacuum): from 18 s (32 atoms, 9 k-points) to 96 s (80 atoms, 4 k-points) on 16 vCPUs, summing to 3.6 min.", "Together these used 18 vCPU-hours.", "These runs were for 9 cuts of its faces together."]}}